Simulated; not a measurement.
{"formula": "CaCuScTeSe2", "space_group": "Cmcm", "property": "large polarons", "method": {"name": "r²SCAN, by Fröhlich's model and Feynman's solution of it, from the band masses, the Born charges and the vibrations at Γ", "program": "dft", "known_error": "In our tests on six simple semiconductors and halides, the electrons' coupling lay within 20% of the value that follows from measurements in five (listed by Devreese, arXiv:cond-mat/0004497) and was half of it in CuCl (whose measured phonon we took from memory), and holes, edges of d or f bands and compounds of Pb, Bi or Po weren't tested."}, "notes": ["Spin–orbit coupling is left out. Where an edge is made of the levels of Te or Se, other than s levels, it can change that carrier's mass severalfold, and the other values change with the mass.", "Masses are in electron masses, at the polar phonons' energy from each band edge, and α is the Fröhlich coupling. The model leaves out short-range forces, which can trap a carrier whatever its α.", "Here k is in the reciprocal vectors of the cell that is given.", "The remaining notes are on the crystal's structure and ground state.", "r²SCAN puts Cu's and Ag's filled d levels too high, so such a compound's gap is typically 0.6 to 1.1 eV too narrow, and can close."], "caution": "Some of these results are doubtful; see the notes after them.", "values": {"electron_frohlich_coupling": 1.59, "electron_polaron_binding_meV": 46, "electron_polaron_mass_m_e": 1.3, "hole_frohlich_coupling": null, "hole_polaron_binding_meV": null, "hole_polaron_mass_m_e": null, "mean_longitudinal_polar_phonon_meV": 29}, "structure": {"cell": {"a": 3.955, "b": 13.538, "c": 10.691}, "sites": [["Ca", "4c", 0, 0.2161, 0.25], ["Cu", "4c", 0, 0.5243, 0.25], ["Sc", "4a", 0, 0, 0], ["Te", "4c", 0, 0.9018, 0.25], ["Se", "8f", 0, 0.3707, 0.5678]], "relaxed_in": "r²SCAN", "starting_structure": "a calculated one from the Open Quantum Materials Database"}, "ground_state": {"method": "r²SCAN", "program": "dft", "energy_above_hull_meV_per_atom": 61, "magnetic_order": "none"}, "notes_on_the_results": {"notes": ["ε∞ is 8.59 and ε₀ is 20.5, and 1/ε∞ − 1/ε₀, as a mean over directions, is 0.0675. The longitudinal polar modes that screen most lie between 27 and 33 meV.", "Electrons, at the zone-boundary point k = (0, 1, 0): the conductivity mass is 0.89, and α uses ⟨√m⟩² = 1.1. Summed over the polar modes, α is 1.59, and with a mean phonon of 28 meV the length √(ħ/2mω) is 11.0 Å. The polaron is bound by 45.9 meV, and its mass is 1.3. With the band's anisotropy, the coupling is taken to add to the polaron's mass as α = 2.03 would in a round band. By direction and band, the masses run from about 0.39 to 3.2 or more, so one mass stands for them only roughly.", "Holes, at the zone-boundary point k = (0, 1, 0): the conductivity mass is 0.49, and α uses ⟨√m⟩² = 0.72. Summed over the polar modes, α is 1.28, and with a mean phonon of 28 meV the length √(ħ/2mω) is 13.7 Å. The polaron is bound by 36.9 meV, and its mass is 0.71. With the band's anisotropy, the coupling is taken to add to the polaron's mass as α = 1.93 would in a round band. By direction and band, the masses run from about 0.20 to 6.2 or more, so one mass stands for them only roughly. None of these numbers for the holes counts as a value, since in r²SCAN another valley at Γ, or a flat stretch of the band, lies within 0.05 eV of their edge, and the model leaves that out.", "With so narrow a calculated gap, ε∞ and a light band's mass can be far off, and the polarons' values with them."]}, "run_times": {"this_property": ["r²SCAN DFPT Γ-point phonons, permittivity and Born charges with their ground state (12 atoms, 144 k-points, further k-points of its own for the field's response): 3.4 min on 16 vCPUs (Intel Xeon).", "r²SCAN single point with band energies (12 atoms, 96 k-points, bands at 56 k-points): 16 s on 16 vCPUs (Intel Xeon).", "r²SCAN single point with band energies, 2 runs (12 atoms, 96 k-points, bands at 4 k-points): 19 s each on 4 vCPUs (Intel Xeon).", "Together these used 61 vCPU-minutes."]}}